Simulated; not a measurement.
{"formula": "TlYCrCl6", "space_group": "C2", "property": "magnetic ordering temperature, exchange couplings and magnons", "method": {"name": "r²SCAN+U+rVV10 (U = 1 eV on Cr) fit to collinear orders' energies, with a classical Monte Carlo", "program": "The DFT code and UppASD 6.0.2", "known_error": "On oxides and fluorides with a U it was mostly too low, and came within a quarter of the measured ordering temperature for 7 of 9 in our first test but only 1 of 11 in a second, where it gave 0.1 to 2 times the measured one, and it was far too high for a ferromagnetic iodide."}, "notes": ["These values belong to the calculated collinear order, which may well not be the real one, and another order would have others.", "The couplings are from the energies of collinear orders, with the relaxed crystal held. 14 runs were made, in cells of up to 36 atoms. The k-meshes have 12 to 24 points.", "The Curie–Weiss temperature is much rougher than an ordering temperature, and can have the wrong sign where couplings compete.", "With the same couplings, quantum spins S would have mean-field and Curie–Weiss temperatures (S + 1)/S times as large as these classical ones.", "With a U the couplings and magnons may still be too strong. Classical spins order too low, which can hide that in the temperature.", "The values leave out spin–orbit coupling.", "The remaining notes are on the crystal's structure and ground state.", "In our tests on five chlorides and bromides, the gap in r²SCAN with a U was up to 1.5 eV too narrow.", "r²SCAN+U+rVV10 can choose the wrong magnetic order, or give one to a crystal that really has none."], "caution": "Some of these results are doubtful; see the notes after them.", "structure": {"cell": {"a": 6.901, "b": 11.273, "c": 6.809, "beta": 93.08}, "sites": [["Tl", "2a", 0, 0, 0], ["Y", "2b", 0, 0.3317, 0.5], ["Cr", "2b", 0, 0.6718, 0.5], ["Cl", "4c", 0.1244, 0.5176, 0.716], ["Cl", "4c", 0.1773, 0.8191, 0.6965], ["Cl", "4c", 0.1878, 0.1922, 0.7442]], "relaxed_in": "r²SCAN+U+rVV10 (U = 1 eV on Cr)", "starting_structure": "a calculated one from the Alexandria database"}, "values": {"curie_temperature_K": null}, "ground_state": {"method": "r²SCAN+U+rVV10", "program": "dft", "energy_above_hull_meV_per_atom": 43, "magnetic_order": "ferromagnetic", "kind_of_order_is_decided_in_this_method": false}, "notes_on_the_results": {"notes": ["The fit is too poor for any of the figures below to be given as a value. Such a misfit comes from couplings of more than two spins, from orbitals that are filled differently in different orders, or from longer couplings than could be fitted.", "They are fitted to E = −Σ J e·e over pairs of unit vectors, so a positive J favours parallel spins. There are 4 couplings, out to 9.4 Å, which take in those of longer bonds. Of the couplings, 2 are too small to tell from none, and taken as none. The fit misses the energies by 0.04 meV per spin, where those energies span 0.57 meV per spin. The spins are Cr 4.0 μB, by the orders' net moments.", "The chief couplings in meV, each with the first atom's number of such neighbours: Cr–Cr +0.10 (4 at 6.61 Å), +0.06 (2 at 6.81 Å).", "All of one atom's couplings add up to: Cr +0.53 meV.", "In the model this order is stable against every small turn, so no spiral, canting or other order lies lower.", "In a classical Monte Carlo (UppASD) it orders at 1.5 K, against 2.1 K in mean field. The Curie–Weiss temperature is +2.1 K for these classical spins.", "Magnons, by UppASD's linear spin-wave theory without anisotropy: their band is 0.53 meV wide, and the stiffness D of ħω = Dq² is 1.8 meV Å², the geometric mean of three principal values that run from 1.2 to 3.3. That is an exchange stiffness A of 0.01 pJ/m.", "The remaining notes are on the crystal's structure and ground state.", "The magnetic order is undecided, since the lowest states are too close to rank with confidence.", "The gap depends on the order: in r²SCAN+U+rVV10 and on the same k-points, another state, with opposed spins and no net moment, has a gap that is 0.09 eV wider."]}, "run_times": {"this_property": ["r²SCAN+U+rVV10 single point, 14 runs (spin-polarised): from 6 s (18 atoms, 24 k-points) to 41 s (36 atoms, 12 k-points) on 16 vCPUs, summing to 4.9 min.", "UppASD, classical Heisenberg Monte Carlo temperature scan with the model's ground state and spin waves (1 spin and 3 couplings per cell, supercells of some thousands of spins): 20 s on 16 vCPUs (AMD EPYC).", "Together these used 84 vCPU-minutes."]}}